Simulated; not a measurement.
{"guest": "Ir", "face": "W(100)", "about": "Ir in place of W, from the face inwards. That bears on whether it gathers at the face of a growing film of W, or is buried in it.", "method": "Plane-wave PAW DFT in VASP 6.6.1, with its usual datasets at 450 eV. rev-vdW-DF2 made the structures, from the proposals of the learned potential PET-MAD. RPBE, BEEF-vdW and r²SCAN+rVV10 are single points on those, with all lengths scaled to each one's own lattice. The face is an ideal one, in a small cell with no other defect, and energies are electronic unless they say otherwise. The slab is W56, 9.4 Å thick with its lowest 16 atoms held, in a cell of 0.81 nm² by 23 Å. Its k-mesh is 3×3 for structures and 4×4 shifted for energies, which are extrapolated from a Gaussian smearing of 0.2 eV, and have a dipole correction. The slab's runs have no spin, and each state was tested for a magnet from one start in rev-vdW-DF2. Against rev-vdW-DF2's, lengths are +0.8% in RPBE, +0.5% in BEEF-vdW, -0.1% in r²SCAN+rVV10. The guest is counted from solid Ir, and the atom that it replaces from solid W.", "search": "One W atom was replaced in each of 4 of its planes. At each site, PET-MAD relaxed 32 starts up to 1.5 Å off the site, and DFT the lowest one or two that stayed within 2.4 Å of it and left the other atoms on theirs. Any structure in which whole planes of the film had slid was set aside, even if lower, since these values are for the unfaulted film. The guest may be lower between the atoms, on top of the face, or where a neighbour has filled the site, none of which is sought here, and nor is any barrier.", "known_errors": ["Our check against measurements, mostly quoted ones, had only lone atoms in pure metals, with no halogen and only two on a lattice site. It added the interstitials' zero-point energies. For the deepest H's energy against the enthalpy of solution in the bulk, in 14 cases (H), rev-vdW-DF2 was off by a mean 0.11 eV (24% of their mean size), and by 21% in the changes between them, which met our mark. The first figure is 42% in RPBE, 52% in BEEF-vdW and 23% in r²SCAN+rVV10. For the face's state against the deepest, beside the enthalpy of segregation, in 15 cases (C, S, Si and H), rev-vdW-DF2 was off by a mean 0.29 eV (23% of their mean size), and by 56% in the changes between them, which missed our mark. The first figure is 25% in RPBE, 25% in BEEF-vdW and 30% in r²SCAN+rVV10. Those on a lattice site were off by 0.70 eV (50%) and 0.75 eV (79%), against measurements that we had marked beforehand as weak.", "In random samples, the differences between a case's states and tops moved by a mean 0.01 eV (1% of their mean size) and at most 0.10 eV, in 174 cases, with two more k-points each way in rev-vdW-DF2. Lone atoms' formation energies then moved by a mean 0.01 eV (1% of their mean size) and at most 0.14 eV, in 171 cases. The Bader charges' grid wasn't tested.", "Our DFT code, a second code with its own datasets, differed on the energies between states and tops by a mean 0.02 eV (1% of their mean size) and at most 0.14 eV, in 122 cases, and in r²SCAN+rVV10 by a mean 0.02 eV (1% of their mean size) and at most 0.15 eV, in 122 cases. It didn't repeat the formation energies.", "On lattice sites, a larger slab moved those differences in rev-vdW-DF2 by a mean 0.11 eV (13% of their mean size) and at most 0.53 eV, in 18 cases, and the formation energies by a mean 0.09 eV (5% of their mean size) and at most 0.59 eV, in 20 cases.", "Between the atoms, a larger slab moved those differences in rev-vdW-DF2 by a mean 0.08 eV (4% of their mean size) and at most 0.37 eV, in 9 cases, and the formation energies by a mean 0.05 eV (4% of their mean size) and at most 0.20 eV, in 9 cases.", "With three times the starts, on the same potential, 1 of 119 states and 1 of 15 tops were new or over 0.05 eV lower."], "sites": [{"site_under_the_outermost_atoms_Å": 0.0, "the_guest_lies": "in the site", "formation_energy_eV": {"rev-vdW-DF2": -1.06, "RPBE": -1.08, "BEEF-vdW": -1.12, "r²SCAN+rVV10": -0.99, "range": "0.13 eV, 12% of their mean size", "signs": "agree"}, "energy_over_that_at_4.6_Å_eV": {"rev-vdW-DF2": -1.53, "RPBE": -1.58, "BEEF-vdW": -1.64, "r²SCAN+rVV10": -1.53, "range": "0.11 eV, 7% of their mean size", "signs": "agree"}, "in_rev-vdW-DF2": {"move_off_the_site_Å": 0.26, "height_over_the_clean_face's_outermost_atoms_Å": -0.12, "nearest_neighbours_Å": {"W": [2.63, 2.64, 2.64, 2.64, 2.95, 3.04, 3.04]}, "bader_charge_e": -0.99, "largest_move_of_a_film_atom_Å": 0.17, "it_and_its_neighbours_Å": "Ir 0.00 0.00 -0.12; W -2.27 0.00 -1.46; W 2.26 0.00 -1.49; W 0.03 2.28 -1.46; W 0.03 -2.28 -1.46; W 0.01 0.00 -3.07; W -2.12 2.18 -0.05; W -2.12 -2.18 -0.05"}}, {"site_under_the_outermost_atoms_Å": 1.5, "the_guest_lies": "in the site", "formation_energy_eV": {"rev-vdW-DF2": 0.36, "RPBE": 0.33, "BEEF-vdW": 0.39, "r²SCAN+rVV10": 0.43, "range": "0.10 eV, 26% of their mean size", "signs": "agree"}, "energy_over_that_at_4.6_Å_eV": {"rev-vdW-DF2": -0.11, "RPBE": -0.17, "BEEF-vdW": -0.14, "r²SCAN+rVV10": -0.11, "range": "0.06 eV, 45% of their mean size", "signs": "agree"}, "in_rev-vdW-DF2": {"move_off_the_site_Å": 0.4, "height_over_the_clean_face's_outermost_atoms_Å": -1.25, "nearest_neighbours_Å": {"W": [2.57, 2.66, 2.68, 2.68, 2.68, 2.88, 2.88, 2.93, 2.93, 3.12]}, "bader_charge_e": -1.09, "largest_move_of_a_film_atom_Å": 0.47, "it_and_its_neighbours_Å": "Ir 0.00 0.00 -1.25; W 0.00 -2.30 -0.13; W 0.00 2.30 0.07; W -2.31 -0.59 -0.03; W 2.31 -0.59 -0.03; W 0.00 1.95 -3.10; W 2.21 -0.35 -3.05; W -2.21 -0.35 -3.05; W 2.23 1.89 -1.46; W -2.23 1.89 -1.46; W 0.00 -2.54 -3.07"}}, {"site_under_the_outermost_atoms_Å": 3.1, "the_guest_lies": "in the site", "formation_energy_eV": {"rev-vdW-DF2": 0.9, "RPBE": 0.91, "BEEF-vdW": 0.95, "r²SCAN+rVV10": 1.05, "range": "0.15 eV, 16% of their mean size", "signs": "agree"}, "energy_over_that_at_4.6_Å_eV": {"rev-vdW-DF2": 0.43, "RPBE": 0.41, "BEEF-vdW": 0.43, "r²SCAN+rVV10": 0.52, "range": "0.11 eV, 25% of their mean size", "signs": "agree"}, "in_rev-vdW-DF2": {"move_off_the_site_Å": 0.04, "height_over_the_clean_face's_outermost_atoms_Å": -3.04, "nearest_neighbours_Å": {"W": [2.75, 2.75, 2.76, 2.77, 2.77, 2.77, 2.8, 2.83, 3.0, 3.16, 3.16, 3.16, 3.17, 3.17]}, "bader_charge_e": -1.13, "largest_move_of_a_film_atom_Å": 0.24, "it_and_its_neighbours_Å": "Ir 0.00 0.00 -3.04; W -0.06 2.26 -1.48; W -0.06 -2.26 -1.48; W -2.24 0.00 -4.65; W 0.01 -2.26 -4.65; W 2.26 0.00 -4.65; W 0.01 2.26 -4.65; W -2.27 0.00 -1.40; W 2.35 0.00 -1.46; W 0.24 0.00 -0.05; W 2.24 -2.23 -3.07; W 2.24 2.23 -3.07; W 0.01 0.00 -6.21; W -2.25 -2.23 -3.10; W -2.25 2.23 -3.10"}}, {"site_under_the_outermost_atoms_Å": 4.6, "the_guest_lies": "in the site", "formation_energy_eV": {"rev-vdW-DF2": 0.47, "RPBE": 0.5, "BEEF-vdW": 0.52, "r²SCAN+rVV10": 0.54, "range": "0.07 eV, 14% of their mean size", "signs": "agree"}, "in_rev-vdW-DF2": {"move_off_the_site_Å": 0.03, "height_over_the_clean_face's_outermost_atoms_Å": -4.67, "nearest_neighbours_Å": {"W": [2.75, 2.76, 2.76, 2.77, 2.78, 2.78, 2.78, 2.78, 3.13, 3.13, 3.14, 3.15, 3.15, 3.15]}, "bader_charge_e": -1.15, "largest_move_of_a_film_atom_Å": 0.05, "it_and_its_neighbours_Å": "Ir 0.00 0.00 -4.67; W -2.25 0.00 -6.26; W 0.02 -2.26 -6.26; W 0.02 2.26 -6.26; W 2.27 0.00 -6.26; W 2.26 0.00 -3.06; W 0.03 -2.26 -3.06; W 0.03 2.27 -3.06; W -2.27 0.00 -3.06; W -2.20 -2.22 -4.65; W -2.20 2.22 -4.65; W 0.02 0.00 -7.81; W -0.02 0.00 -1.53; W 2.24 -2.22 -4.65; W 2.24 2.22 -4.65"}}], "run_times": ["rev-vdW-DF2 single points on a crystal at several volumes in VASP, 2 runs (1 atoms): 359 to 403 s each on 16 vCPUs (AMD EPYC).", "RPBE single points on a crystal at several volumes in VASP, 2 runs (1 atoms): 21 to 35 s each on 16 vCPUs (AMD EPYC).", "BEEF-vdW single points on a crystal at several volumes in VASP, 2 runs (1 atoms): 226 to 228 s each on 16 vCPUs (Intel Xeon).", "r²SCAN+rVV10 single points on a crystal at several volumes in VASP, 2 runs (1 atoms): 80 to 94 s each on 16 vCPUs (AMD EPYC).", "a search with the learned potential PET-MAD, 5 runs (56 atoms): 58 to 100 s each on 16 vCPUs (AMD EPYC).", "rev-vdW-DF2 relaxation of a slab in VASP, with the learned potential PET-MAD choosing the steps, 8 runs (56 atoms): 1,185 to 2,569 s each on 16 vCPUs (AMD EPYC, Intel Xeon).", "rev-vdW-DF2 single point on a slab in VASP, with Bader's charges by critic2, 5 runs (56 atoms): 710 to 991 s each on 16 vCPUs (AMD EPYC, Intel Xeon).", "RPBE, BEEF-vdW and r²SCAN+rVV10 single points on a slab in VASP, 5 runs (56 atoms): 2,412 to 5,602 s each on 16 vCPUs (AMD EPYC).", "rev-vdW-DF2 test for spin in VASP, 5 runs (56 atoms): 1,889 to 2,712 s each on 16 vCPUs (AMD EPYC, Intel Xeon)."]}